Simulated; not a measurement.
{"formula": "Sc2Si", "space_group": "P-62m", "property": "phonon-limited electrical resistivity", "method": {"name": "An attempt at harmonic phonons and their coupling to each spin's electrons by linear response in PBEsol, without spin–orbit coupling", "program": "dft", "known_error": "It leaves out magnons and disorder of the spins, and in our tests it gave 0.24 to 0.79 times the measured resistivities of seven magnets that are ordered at 300 K, and Fe's current a polarisation of 21%, against 77% measured in a film (arXiv:2412.20531)."}, "notes": ["It's in PBEsol since we don't run r²SCAN's linear response on magnets.", "The remaining notes are on the crystal's structure and ground state.", "r²SCAN can give a metal moments that are too large, or that the real one lacks, and can choose the wrong order."], "structure": {"cell": {"a": 7.306, "c": 3.959}, "sites": [["Sc", "3f", 0.4098, 0, 0], ["Sc", "3g", 0.7452, 0, 0.5], ["Si", "1a", 0, 0, 0], ["Si", "2d", "1/3", "2/3", 0.5]], "relaxed_in": "r²SCAN", "starting_structure": "a calculated one from the Open Quantum Materials Database"}, "values": {"resistivity_300K_microohm_cm": null}, "ground_state": {"method": "r²SCAN", "program": "dft", "energy_above_hull_meV_per_atom": 34, "magnetic_order": "ferromagnetic"}, "notes_on_the_results": {"notes": ["No value is given. PBEsol loses its moments, so the response would be of another state than the ground state's. Either state may be the real one."]}, "run_times": {"this_property": ["PBEsol single point, 3 runs (9 atoms): from 18 s (637 k-points) to 64 s (637 k-points, spin-polarised) on 4 vCPUs (Intel Xeon), summing to 1.7 min.", "PBEsol relaxation (9 atoms, 250 k-points, spin-polarised, 7 steps): 63 s on 4 vCPUs (Intel Xeon).", "Together these used 11 vCPU-minutes."]}}